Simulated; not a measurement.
{"material": "amorphous La₉₀Zr₁₀ oxynitride with 39% N", "nominal_atomic_percent": {"La": 39.18, "N": 22.02, "O": 34.44, "Zr": 4.35}, "how_its_cells_were_made": "The learned potential PET-MAD-S 1.6 cooled 6 melts of about 101 atoms (starting temperature 3800 to 4100 K) at 83 to 270 K/ps, with its pressure corrected to DFT's, to 45% of their starting temperature, and then to 300 K in a few ps. VASP, in r²SCAN+rVV10 without spin, then relaxed each glass's atoms and volume at 0 K. Springs kept the hot anions from pairing. So fast a quench leaves more disorder than a real glass has, and the composition may really crystallise or unmix.", "cell": "Number 5 of 6. One cell's values scatter about the glass's.", "atoms_in_the_cell": {"La": 38, "N": 22, "O": 34, "Zr": 5}, "structure": {"method": "A learned potential's quench, last relaxed in r²SCAN+rVV10 by our DFT code.", "cubic_cell_side_angstrom": 12.285, "positions_angstrom": {"La": [[6.18, 8.56, 10.39], [10.25, 5.17, 1.83], [11.22, 1.3, 12.14], [9.6, 4.92, 6.18], [1.75, 0.95, 9.37], [1.12, 6.92, 2.5], [3.65, 0.59, 6.17], [9.27, 8.68, 0.05], [7.68, 2.5, 0.37], [1.82, 3.64, 12.24], [6.74, 4.56, 4.5], [12.13, 4.18, 8.9], [9.3, 8.1, 7.73], [12.04, 9.85, 10.1], [0.57, 4.27, 4.98], [8.94, 11.61, 10.11], [3.76, 6.83, 4.81], [11.28, 1.1, 6.99], [1.07, 10.31, 6.89], [7.52, 11.49, 6.76], [6.25, 5.78, 7.77], [3.64, 3.46, 2.96], [3.08, 6.66, 9.63], [12.12, 10.08, 1.61], [8.4, 5.58, 10.91], [8.17, 2.41, 8.69], [1.17, 0.99, 3.6], [2.88, 10.14, 3.72], [6.17, 0.64, 3.48], [5.65, 6.08, 0.99], [3.16, 3.78, 7.2], [10.87, 8.18, 4.48], [6.95, 8.3, 4.29], [4.82, 3.2, 10.48], [8.98, 10.86, 3.29], [3.13, 8.97, 0.32], [3.55, 0.44, 0.9], [4.96, 11.87, 9.52]], "N": [[7.68, 10.35, 11.57], [10.04, 8.93, 2.32], [4.56, 10.69, 11.81], [0.63, 8.42, 0.19], [4.38, 7.37, 11.54], [1.2, 5.23, 7.16], [5.76, 6.42, 3.42], [0.63, 9.11, 3.66], [1.97, 2.19, 1.82], [0.57, 7.63, 9.51], [6.11, 0.73, 0.87], [3.35, 11.04, 7.8], [0.11, 11.68, 8.62], [7.12, 3.56, 10.53], [10.37, 6.45, 11.84], [8.58, 0.75, 4.17], [4.29, 4.78, 8.93], [8.08, 6.74, 5.98], [6.82, 10.46, 2.65], [11.54, 5.96, 3.89], [11.55, 2.13, 4.68], [2.41, 8.23, 6.95]], "O": [[9.29, 1.5, 11.06], [3.14, 1.57, 11.21], [0.33, 5.37, 0.9], [9.85, 9.42, 9.74], [1.73, 11.77, 5.29], [0.95, 2.38, 7.8], [2.02, 11.05, 1.71], [6.94, 0.47, 9.07], [4.89, 7.7, 8.5], [9.29, 0.28, 7.78], [9.06, 4.06, 3.94], [1.3, 5.19, 10.59], [10.1, 2.5, 1.59], [3.26, 8.12, 2.57], [7.58, 3.95, 6.98], [11.02, 11.26, 11.92], [7.35, 7.33, 12.08], [11.55, 8.67, 6.79], [4.16, 4.17, 0.52], [3.81, 0.23, 3.48], [4.91, 9.0, 5.36], [2.33, 5.3, 3.73], [4.77, 5.02, 5.88], [5.83, 0.27, 5.81], [5.86, 2.94, 3.18], [2.48, 2.53, 4.91], [8.67, 9.8, 5.4], [8.03, 4.77, 0.93], [7.71, 7.03, 9.17], [6.12, 10.14, 8.26], [10.75, 6.2, 7.78], [10.34, 3.11, 7.81], [3.9, 1.72, 8.38], [0.29, 2.43, 10.73]], "Zr": [[0.06, 6.68, 11.48], [9.8, 2.23, 3.64], [6.34, 11.0, 0.64], [4.27, 9.24, 7.3], [0.54, 7.18, 7.53]]}}, "density": {"method": "The volume that VASP's r²SCAN+rVV10 gave after the learned potential's quench.", "known_error": "It was 4% from the measured density (root mean square) in 45 oxide glasses and dense films.", "g_per_cm3": 5.9}, "thermal_conductivity": {"method": "Calculated by the harmonic theory of Allen and Feldman, in r²SCAN+rVV10 without spin, by our plane-wave PAW DFT code. That relaxed the cell's atoms again at its volume, to 0.003 eV/Å, and found its force constants by perturbation theory, at 500 eV and Γ. They were interpolated to 4×4×4 wavevectors, with the long-ranged forces of the Born charges. A mode's diffusivity sums its couplings to the others by the heat flux, and we gave that sum's delta function a Gaussian's standard deviation of 0.78 meV, which is four spacings of the lower half of the modes. The modes have Bose–Einstein statistics, and the structure is frozen at every temperature. Anharmonicity, the long free paths of sound waves, any electrons' heat and a film's interfaces are left out.", "known_error": "It usually reads low, and it failed its check on films. For about 55 bulk oxide glasses at room temperature, it gave a median 0.8 of the measured value, and 0.65 to 1.1 for eight in ten. About a quarter of those were measured as diffusivities, which we multiplied by our own heat capacities. For 19 oxide and nitride films the median was 0.8 too, but that range was 0.5 to 1.6, and it predicted the changes between one laboratory's films no better than assuming none. In–Zn and In–Ga–Zn oxides read 0.45 to 0.75, and no oxide of Hf or Zr could be checked. Other temperatures are nearly unchecked, and the cold values can be much lower still, as Si₃N₄'s was at 100 K.", "cautions": ["Some of these results are doubtful; see the notes after them."], "at_300_k_w_per_m_k": 0.665, "along_x_y_and_z_at_300_k_w_per_m_k": [0.692, 0.663, 0.64], "by_temperature_w_per_m_k": {"100 K": 0.398, "150 K": 0.511, "200 K": 0.585, "250 K": 0.633, "300 K": 0.665, "400 K": 0.702, "500 K": 0.722, "600 K": 0.733}, "notes_on_the_results": {"cautions": ["In this cell, the Bragg reflections are near or over our limit for a glass, so there may be some crystalline order."]}}, "dielectric_response": {"method": "Perturbation theory in r²SCAN+rVV10 by our DFT code, on a shifted 2×2×2 mesh, with the ions' part from the harmonic modes at Γ. One soft mode can dominate that part in a cell.", "known_error": "These weren't themselves checked against measurements. In 356 oxide cells both constants were a median 2% above those of a method in VASP, whose static constant erred by about 25% against measured oxides. That one was 1.6 to 1.8 times too high for five of nine films with much La or Zr, and only 0.4 to 0.6 of the four highest measured constants, those of Nb₂O₅, SrTa₂O₆, LaLuO₃ and a bismuth borate.", "electronic_dielectric_constant": 5.47, "static_dielectric_constant": 25.0, "mean_born_charges_e": {"La": 3.95, "N": -3.42, "O": -2.77, "Zr": 3.86}}, "notes_on_the_results": {"remarks": ["2 of the 6 melts showed Bragg peaks at first, and ended amorphous only when cooled again, faster."]}, "run_times": ["r²SCAN+rVV10 relaxation, perturbation theory with a field and Allen–Feldman sums in our DFT code (99 atoms): 919 s on 16 vCPUs (AMD EPYC)."]}